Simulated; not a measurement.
{"material": "SrSnO₃/Sr₀.₅Pb₀.₅HfO₃ on Sr₀.₅Pb₀.₅HfO₃(001)", "family": "junctions of perovskite oxides", "design": {"substrate": "Sr0.5Pb0.5HfO3", "face": "001", "first": "SrSnO3", "second": "Sr0.5Pb0.5HfO3"}, "junction": "SrSnO₃/Sr₀.₅Pb₀.₅HfO₃ on Sr₀.₅Pb₀.₅HfO₃(001)", "structure": "perovskite", "substrate": "Sr₀.₅Pb₀.₅HfO₃", "face": "(001)", "method": {"program": "dft", "version": "0.2.0 for most permittivities and relaxations of superlattices", "settings": "PAW at 520 eV. Each layer is relaxed in r²SCAN as a strained bulk crystal. Its band edges are those of a dielectric-dependent hybrid, which is PBE0 with its share of exact exchange set once to the inverse of the layer's electronic permittivity in r²SCAN. r²SCAN adds the shifts from a finer k-mesh and from spin–orbit coupling. The potentials at the atoms of an r²SCAN superlattice line up the two layers, whose middles are held while the interfaces relax, and the barriers are the mean of its two interfaces'."}, "check_against_measurements": {"summary": "The barrier for holes was compared with five measured junctions (Schafranek et al., 2011; Treske et al., 2015; Baniecki et al., 2017; Kim et al., 2019; Hoffmann et al., 2026), which are too few for a verdict. Two of the five are photoemission values that their authors think 0.3 and 0.4 eV too small, and two more junctions were left out since laboratories disagree. Its mean error was 0.58 eV in a value, more than the measured values' mean size of 0.34 eV, and 0.43 eV in a change between two junctions, which beats predicting no change (0.73 eV) only through one of the five. Two barriers calculated as 1.1 eV were measured as 0.16 and 0.30 eV, and one calculated as −0.54 eV as 0.15 eV. HSE06, which hadn't been chosen beforehand, did better on the same five, with 0.37 eV in a value and 0.16 eV in a change. The barrier for electrons did worse than predicting no change, with a mean error of 1.2 eV on six junctions, whose values were derived from valence offsets and gaps, or from tunnelling fits that their authors call underestimates (Kim et al., 2017 and 2019; Cho et al., 2021). Alloys and the gaps are unchecked.", "properties": {"barrier for holes": {"bar": "missed, with too few cases, an error in a change of 0.43 eV, against a bar of 0.35 and 0.73 for predicting no change, and an error in a value of 0.58 eV, against a bar of 0.17", "least_change_taken_as_resolved": "0.75 eV"}}, "failed": {"barrier for electrons": "an error in a change of 0.83 eV, against a bar of 0.13 and 0.27 for predicting no change"}}, "warnings": "An alloy is one small ordered cell, the interfaces are undoped, and the atoms don't vibrate. Whether a layer could be grown, or would relax its strain, separate or take another structure, is untested. Each bulk layer keeps a centre of inversion, so a ferroelectric is calculated unpolarised. The superlattice's free planes can polarise. In five junctions with a titanate, barring their moves in the plane changed the r²SCAN line-up by up to 0.05 eV. Relaxed in the DFT code's r²SCAN, eleven alloys' lattice constants lay from 0.1% below to 0.8% above the interpolated ones, so an alloy's strains can be out by that much. Two B cations in equal amounts are in rock-salt order, whose gap may be far from a random alloy's. The layers share an AO plane at one interface and a BO₂ plane at the other, and the barriers are the mean of the two. Those planes leave no charge even where the cations' valences differ, so any electron gas is left out.", "definitions": "The barrier for electrons is the second layer's conduction edge less the first's, and that for holes is the first's valence edge less the second's. Of the four methods, the last is the result, and the only one that the check against measurements speaks of. The substrate only sets the lattice in the plane. Strain is positive under tension, against a lattice that in an alloy is interpolated linearly between calculated ones.", "barriers_from_the_first_layer_into_the_second_eV": {"r²SCAN": {"electrons": 2.143, "holes": -0.74}, "HSE06": {"electrons": 2.227, "holes": -1.106}, "dielectric-dependent hybrid": {"electrons": 2.128, "holes": -1.332}, "that hybrid with spin–orbit coupling": {"electrons": 1.55, "holes": -1.34}}, "calculated_alignment": "staggered (type II)", "layers": [{"material": "SrSnO₃", "is_an_ordered_model_of_an_alloy": false, "strains_along_the_cell_vectors_in_the_plane_percent": [1.29, 1.29], "principal_strains_in_the_plane_percent": [1.29, 1.29], "strain_along_the_growth_percent": -1.01, "mean_bonds_A": {"Sn–O": 2.071}, "mean_B_O_B_angles_degrees": {"in the plane": 159.4, "across the plane": 156.2}, "electronic_permittivity_r2scan": 4.03, "share_of_exact_exchange": 0.248, "orbitals_of_the_edges_r2scan": {"valence": {"O 2p": 0.992, "Sr 4p": 0.005}, "conduction": {"O 2s": 0.228, "O 2p": 0.222, "Sn 5s": 0.451, "Sr 4s": 0.007, "Sr 5s": 0.091}}, "gap_eV": {"r²SCAN": 2.457, "HSE06": 3.354, "dielectric-dependent hybrid": 4.056, "that hybrid with spin–orbit coupling": 4.061}, "structure_before_relaxing_A": {"symbols": ["O", "O", "O", "O", "O", "O", "O", "O", "O", "O", "O", "O", "Sn", "Sn", "Sn", "Sn", "Sr", "Sr", "Sr", "Sr"], "cell": [[5.797, 0.0, 0.0], [0.0, 5.797, 0.0], [0.0, 0.0, 8.031848]], "positions": [[1.304325, 1.594175, -0.200785], [4.202825, 1.304325, 0.200785], [1.594175, 4.492675, -0.200785], [4.492675, 4.202825, 0.200785], [0.289866, 0.0, 2.007962], [2.608634, 2.8985, 2.007962], [1.304325, 1.594175, 4.216709], [4.202825, 1.304325, 3.815139], [1.594175, 4.492675, 4.216709], [4.492675, 4.202825, 3.815139], [-0.289866, 0.0, 6.023886], [3.188366, 2.8985, 6.023886], [0.0, 0.0, 0.0], [2.8985, 2.8985, 0.0], [0.0, 0.0, 4.015924], [2.8985, 2.8985, 4.015924], [2.8985, 0.0, 2.007962], [0.0, 2.8985, 2.007962], [2.8985, 0.0, 6.023886], [0.0, 2.8985, 6.023886]]}, "structure_after_relaxing_A": {"symbols": ["O", "O", "O", "O", "O", "O", "O", "O", "O", "O", "O", "O", "Sn", "Sn", "Sn", "Sn", "Sr", "Sr", "Sr", "Sr"], "cell": [[5.797, 0.0, 0.0], [0.0, 5.797, 0.0], [0.0, 0.0, 8.012329]], "positions": [[1.287431, 1.608876, 7.717457], [4.185931, 1.289624, 0.294872], [1.611069, 4.507376, 7.717457], [4.509569, 4.188124, 0.294872], [0.412513, 0.08636, 2.003082], [2.485987, 2.98486, 2.003082], [1.287431, 1.608876, 4.301036], [4.185931, 1.289624, 3.711293], [1.611069, 4.507376, 4.301036], [4.509569, 4.188124, 3.711293], [5.384487, -0.08636, 6.009247], [3.311013, 2.81214, 6.009247], [-0.0, -0.0, -0.0], [2.8985, 2.8985, -0.0], [0.0, 0.0, 4.006164], [2.8985, 2.8985, 4.006164], [2.930289, -0.149177, 2.003082], [-0.031789, 2.749323, 2.003082], [2.866711, 0.149177, 6.009247], [0.031789, 3.047677, 6.009247]]}}, {"material": "Sr₀.₅Pb₀.₅HfO₃", "is_an_ordered_model_of_an_alloy": true, "strains_along_the_cell_vectors_in_the_plane_percent": [0.0, 0.0], "principal_strains_in_the_plane_percent": [0.0, 0.0], "strain_along_the_growth_percent": -0.05, "mean_bonds_A": {"Hf–O": 2.086}, "mean_B_O_B_angles_degrees": {"in the plane": 158.7, "across the plane": 158.4}, "electronic_permittivity_r2scan": 4.86, "share_of_exact_exchange": 0.206, "orbitals_of_the_edges_r2scan": {"valence": {"O 2p": 0.768, "Pb 6s": 0.224}, "conduction": {"O 2s": 0.108, "O 2p": 0.122, "Hf 5s": 0.006, "Hf 6s": 0.013, "Hf 5d": 0.086, "Sr 5s": 0.081, "Pb 6p": 0.578}}, "gap_eV": {"r²SCAN": 3.861, "HSE06": 4.475, "dielectric-dependent hybrid": 4.852, "that hybrid with spin–orbit coupling": 4.271}, "structure_before_relaxing_A": {"symbols": ["O", "O", "O", "O", "O", "O", "O", "O", "O", "O", "O", "O", "Hf", "Hf", "Hf", "Hf", "Sr", "Pb", "Sr", "Pb"], "cell": [[5.797, 0.0, 0.0], [0.0, 5.797, 0.0], [0.0, 0.0, 8.198]], "positions": [[1.304325, 1.594175, -0.204955], [4.202825, 1.304325, 0.204955], [1.594175, 4.492675, -0.204955], [4.492675, 4.202825, 0.204955], [0.289843, 0.0, 2.0495], [2.608657, 2.8985, 2.0495], [1.304325, 1.594175, 4.303955], [4.202825, 1.304325, 3.894045], [1.594175, 4.492675, 4.303955], [4.492675, 4.202825, 3.894045], [-0.289843, 0.0, 6.1485], [3.188343, 2.8985, 6.1485], [0.0, 0.0, 0.0], [2.8985, 2.8985, 0.0], [0.0, 0.0, 4.099], [2.8985, 2.8985, 4.099], [2.8985, 0.0, 2.0495], [0.0, 2.8985, 2.0495], [2.8985, 0.0, 6.1485], [0.0, 2.8985, 6.1485]]}, "structure_after_relaxing_A": {"symbols": ["O", "O", "O", "O", "O", "O", "O", "O", "O", "O", "O", "O", "Hf", "Hf", "Hf", "Hf", "Sr", "Pb", "Sr", "Pb"], "cell": [[5.797, 0.0, 0.0], [0.0, 5.797, 0.0], [0.0, 0.0, 8.193781]], "positions": [[1.29535, 1.6045, 7.865291], [4.149808, 1.253161, 0.254018], [1.647192, 4.543839, 7.939763], [4.50165, 4.1925, 0.32849], [0.390704, 0.072312, 2.048445], [2.514724, 2.939363, 2.048445], [1.29535, 1.6045, 4.425381], [4.149808, 1.253161, 3.842872], [1.647192, 4.543839, 4.350909], [4.50165, 4.1925, 3.7684], [5.406296, -0.072312, 6.145336], [3.282276, 2.857637, 6.145336], [0.0, -0.0, 0.0], [2.8985, 2.8985, 0.0], [0.0, -0.0, 4.096891], [2.8985, 2.8985, 4.096891], [2.922827, -0.126492, 2.048445], [-0.047372, 2.822474, 2.048445], [2.874173, 0.126492, 6.145336], [0.047372, 2.974526, 6.145336]]}}], "superlattice": {"thicknesses_A": {"Sr₀.₅Pb₀.₅HfO₃": 22.5, "SrSnO₃": 26.0}, "atoms_held": [1, 3, 6, 8, 11, 14, 17, 20, 23, 26, 29, 31, 34, 36, 39, 42, 45, 48, 51, 53, 56, 59, 63, 66, 70, 73, 76, 79, 82, 85, 89, 92, 95, 98, 102, 105, 108, 111, 115, 118], "structure_before_relaxing_A": {"symbols": ["O", "O", "O", "O", "O", "O", "O", "O", "O", "O", "O", "O", "O", "O", "O", "O", "O", "O", "O", "O", "O", "O", "O", "O", "O", "O", "O", "O", "O", "O", "O", "O", "O", "Hf", "Hf", "Hf", "Hf", "Hf", "Hf", "Hf", "Hf", "Hf", "Hf", "Hf", "Sr", "Sr", "Sr", "Pb", "Pb", "Pb", "Sr", "Sr", "Pb", "Pb", "Pb", "O", "O", "O", "O", "O", "O", "O", "O", "O", "O", "O", "O", "O", "O", "O", "O", "O", "O", "O", "O", "O", "O", "O", "O", "O", "O", "O", "O", "O", "O", "O", "O", "O", "O", "O", "O", "O", "O", "O", "Sn", "Sn", "Sn", "Sn", "Sn", "Sn", "Sn", "Sn", "Sn", "Sn", "Sn", "Sn", "Sn", "Sr", "Sr", "Sr", "Sr", "Sr", "Sr", "Sr", "Sr", "Sr", "Sr", "Sr", "Sr", "Sr"], "cell": [[5.797, 0.0, 0.0], [0.0, 5.797, 0.0], [0.0, 0.0, 48.572967]], "positions": [[1.29535, 1.6045, 48.244477], [1.29535, 1.6045, 7.865291], [1.29535, 1.6045, 16.059072], [4.149808, 1.253161, 8.447799], [4.149808, 1.253161, 16.64158], [1.647192, 4.543839, 48.318949], [1.647192, 4.543839, 7.939763], [1.647192, 4.543839, 16.133544], [4.50165, 4.1925, 8.522271], [4.50165, 4.1925, 16.716052], [0.390704, 0.072312, 2.048445], [0.390704, 0.072312, 10.242226], [0.390704, 0.072312, 18.436007], [2.514724, 2.939363, 2.048445], [2.514724, 2.939363, 10.242226], [2.514724, 2.939363, 18.436007], [1.29535, 1.6045, 4.425381], [1.29535, 1.6045, 12.619162], [1.29535, 1.6045, 20.812943], [4.149808, 1.253161, 3.842872], [4.149808, 1.253161, 12.036653], [4.149808, 1.253161, 20.230434], [1.647192, 4.543839, 4.350909], [1.647192, 4.543839, 12.54469], [1.647192, 4.543839, 20.738471], [4.50165, 4.1925, 3.7684], [4.50165, 4.1925, 11.962181], [4.50165, 4.1925, 20.155962], [5.406296, 5.724688, 6.145336], [5.406296, 5.724688, 14.339117], [3.282276, 2.857637, 6.145336], [3.282276, 2.857637, 14.339117], [3.282276, 2.857637, 22.532898], [-0.0, -0.0, -0.0], [-0.0, -0.0, 8.193781], [-0.0, -0.0, 16.387562], [2.8985, 2.8985, 8.193781], [2.8985, 2.8985, 16.387562], [-0.0, -0.0, 4.096891], [-0.0, -0.0, 12.290672], [-0.0, -0.0, 20.484453], [2.8985, 2.8985, 4.096891], [2.8985, 2.8985, 12.290672], [2.8985, 2.8985, 20.484453], [2.922827, 5.670508, 2.048445], [2.922827, 5.670508, 10.242226], [2.922827, 5.670508, 18.436007], [5.749628, 2.822474, 2.048445], [5.749628, 2.822474, 10.242226], [5.749628, 2.822474, 18.436007], [2.874173, 0.126492, 6.145336], [2.874173, 0.126492, 14.339117], [0.047372, 2.974526, 6.145336], [0.047372, 2.974526, 14.339117], [0.047372, 2.974526, 22.532898], [1.287431, 1.608876, 24.241108], [1.287431, 1.608876, 32.253437], [1.287431, 1.608876, 40.265766], [4.185931, 1.289624, 24.830852], [4.185931, 1.289624, 32.843181], [4.185931, 1.289624, 40.85551], [4.185931, 1.289624, 0.294872], [1.611069, 4.507376, 24.241108], [1.611069, 4.507376, 32.253437], [1.611069, 4.507376, 40.265766], [4.509569, 4.188124, 24.830852], [4.509569, 4.188124, 32.843181], [4.509569, 4.188124, 40.85551], [4.509569, 4.188124, 0.294872], [0.412513, 0.08636, 26.539062], [0.412513, 0.08636, 34.551391], [0.412513, 0.08636, 42.56372], [2.485987, 2.98486, 26.539062], [2.485987, 2.98486, 34.551391], [2.485987, 2.98486, 42.56372], [1.287431, 1.608876, 28.837016], [1.287431, 1.608876, 36.849345], [1.287431, 1.608876, 44.861674], [4.185931, 1.289624, 28.247273], [4.185931, 1.289624, 36.259602], [4.185931, 1.289624, 44.271931], [1.611069, 4.507376, 28.837016], [1.611069, 4.507376, 36.849345], [1.611069, 4.507376, 44.861674], [4.509569, 4.188124, 28.247273], [4.509569, 4.188124, 36.259602], [4.509569, 4.188124, 44.271931], [5.384487, 5.71064, 22.532898], [5.384487, 5.71064, 30.545227], [5.384487, 5.71064, 38.557556], [5.384487, 5.71064, 46.569885], [3.311013, 2.81214, 30.545227], [3.311013, 2.81214, 38.557556], [3.311013, 2.81214, 46.569885], [-0.0, -0.0, 24.53598], [-0.0, -0.0, 32.548309], [-0.0, -0.0, 40.560638], [2.8985, 2.8985, 24.53598], [2.8985, 2.8985, 32.548309], [2.8985, 2.8985, 40.560638], [2.8985, 2.8985, 0.0], [-0.0, -0.0, 28.542144], [-0.0, -0.0, 36.554473], [-0.0, -0.0, 44.566802], [2.8985, 2.8985, 28.542144], [2.8985, 2.8985, 36.554473], [2.8985, 2.8985, 44.566802], [2.930289, 5.647823, 26.539062], [2.930289, 5.647823, 34.551391], [2.930289, 5.647823, 42.56372], [5.765211, 2.749323, 26.539062], [5.765211, 2.749323, 34.551391], [5.765211, 2.749323, 42.56372], [2.866711, 0.149177, 22.532898], [2.866711, 0.149177, 30.545227], [2.866711, 0.149177, 38.557556], [2.866711, 0.149177, 46.569885], [0.031789, 3.047677, 30.545227], [0.031789, 3.047677, 38.557556], [0.031789, 3.047677, 46.569885]]}, "structure_after_relaxing_A": {"symbols": ["O", "O", "O", "O", "O", "O", "O", "O", "O", "O", "O", "O", "O", "O", "O", "O", "O", "O", "O", "O", "O", "O", "O", "O", "O", "O", "O", "O", "O", "O", "O", "O", "O", "Hf", "Hf", "Hf", "Hf", "Hf", "Hf", "Hf", "Hf", "Hf", "Hf", "Hf", "Sr", "Sr", "Sr", "Pb", "Pb", "Pb", "Sr", "Sr", "Pb", "Pb", "Pb", "O", "O", "O", "O", "O", "O", "O", "O", "O", "O", "O", "O", "O", "O", "O", "O", "O", "O", "O", "O", "O", "O", "O", "O", "O", "O", "O", "O", "O", "O", "O", "O", "O", "O", "O", "O", "O", "O", "O", "Sn", "Sn", "Sn", "Sn", "Sn", "Sn", "Sn", "Sn", "Sn", "Sn", "Sn", "Sn", "Sn", "Sr", "Sr", "Sr", "Sr", "Sr", "Sr", "Sr", "Sr", "Sr", "Sr", "Sr", "Sr", "Sr"], "cell": [[5.797, 0.0, 0.0], [0.0, 5.797, 0.0], [0.0, 0.0, 48.572967]], "positions": [[1.322508, 1.589646, 48.282814], [1.29535, 1.6045, 7.865291], [1.294513, 1.608755, 16.060008], [4.149808, 1.253161, 8.447799], [4.153568, 1.258148, 16.641893], [1.600322, 4.495549, 48.303897], [1.647192, 4.543839, 7.939763], [1.648836, 4.547725, 16.134554], [4.50165, 4.1925, 8.522271], [4.499149, 4.198363, 16.714648], [0.376016, -0.043208, 2.057466], [0.390704, 0.072312, 10.242226], [0.39271, 0.093722, 18.435161], [2.53516, 2.976136, 2.044327], [2.514724, 2.939363, 10.242226], [2.514757, 2.938812, 18.436076], [1.304727, 1.592749, 4.411335], [1.29535, 1.6045, 12.619162], [1.29932, 1.611697, 20.785571], [4.136063, 1.241219, 3.854234], [4.149808, 1.253161, 12.036653], [4.163689, 1.26872, 20.216838], [1.633526, 4.530882, 4.369341], [1.647192, 4.543839, 12.54469], [1.655259, 4.553994, 20.72221], [4.503667, 4.188283, 3.788309], [4.50165, 4.1925, 11.962181], [4.492475, 4.212704, 20.158467], [5.403531, 5.692021, 6.14765], [5.406296, 5.724688, 14.339117], [3.284201, 2.861856, 6.142298], [3.282276, 2.857637, 14.339117], [3.252286, 2.836419, 22.53034], [0.012468, 0.042357, 0.022204], [0.0, 0.0, 8.193781], [-0.00035, -0.002466, 16.384938], [2.8985, 2.8985, 8.193781], [2.901398, 2.902286, 16.386979], [-0.004079, 0.025879, 4.105049], [0.0, 0.0, 12.290672], [0.007627, -0.007353, 20.476193], [2.895006, 2.899278, 4.098499], [2.8985, 2.8985, 12.290672], [2.907224, 2.903903, 20.476112], [2.919275, 5.681358, 2.047407], [2.922827, 5.670508, 10.242226], [2.926878, 5.675913, 18.435734], [5.735604, 2.969643, 2.03447], [5.749628, 2.822474, 10.242226], [5.760097, 2.793549, 18.44275], [2.871664, 0.127739, 6.146708], [2.874173, 0.126492, 14.339117], [0.040609, 3.021655, 6.140123], [0.047372, 2.974526, 14.339117], [0.091168, 2.918623, 22.548137], [1.295951, 1.599566, 24.242326], [1.287431, 1.608876, 32.253437], [1.286979, 1.608864, 40.264548], [4.186886, 1.290277, 24.841148], [4.185931, 1.289624, 32.843181], [4.185525, 1.287596, 40.855223], [4.16793, 1.288133, 0.270229], [1.61828, 4.512196, 24.252771], [1.611069, 4.507376, 32.253437], [1.612232, 4.507443, 40.266219], [4.487874, 4.207397, 24.87486], [4.509569, 4.188124, 32.843181], [4.511461, 4.186428, 40.855379], [4.482699, 4.204339, 0.297898], [0.413837, 0.092603, 26.535894], [0.412513, 0.08636, 34.551391], [0.41437, 0.088676, 42.563218], [2.480369, 2.97112, 26.539811], [2.485987, 2.98486, 34.551391], [2.48655, 2.983147, 42.564345], [1.286957, 1.607517, 28.838756], [1.287431, 1.608876, 36.849345], [1.290412, 1.609038, 44.866821], [4.1867, 1.287869, 28.252118], [4.185931, 1.289624, 36.259602], [4.183144, 1.284951, 44.274858], [1.613473, 4.507535, 28.833615], [1.611069, 4.507376, 36.849345], [1.615115, 4.506696, 44.861728], [4.511239, 4.184665, 28.248662], [4.509569, 4.188124, 36.259602], [4.51435, 4.182088, 44.268976], [5.41549, 5.795197, 22.526481], [5.385618, 5.708345, 30.544831], [5.384487, 5.71064, 38.557556], [5.417316, 5.714227, 46.564999], [3.310153, 2.812342, 30.54544], [3.311013, 2.81214, 38.557556], [3.319192, 2.828487, 46.573472], [-0.012178, -0.02086, 24.532657], [0.0, 0.0, 32.548309], [0.000596, -0.00063, 40.560127], [2.917156, 2.900882, 24.54069], [2.8985, 2.8985, 32.548309], [2.898819, 2.897348, 40.561501], [2.887248, 2.902779, 0.016634], [0.000571, -0.002331, 28.541042], [0.0, 0.0, 36.554473], [0.000336, -0.00163, 44.564125], [2.898434, 2.89626, 28.54252], [2.8985, 2.8985, 36.554473], [2.902937, 2.896706, 44.569461], [2.927222, 5.650082, 26.54944], [2.930289, 5.647823, 34.551391], [2.931387, 5.644694, 42.563441], [5.766178, 2.741907, 26.544835], [5.765211, 2.749323, 34.551391], [5.766797, 2.747264, 42.561958], [2.875386, 0.130094, 22.525175], [2.867037, 0.148203, 30.546488], [2.866711, 0.149177, 38.557556], [2.881283, 0.141482, 46.562452], [0.0313, 3.046543, 30.546034], [0.031789, 3.047677, 38.557556], [0.040185, 3.05434, 46.56072]]}}, "run_times": ["r²SCAN relaxation of a strained layer in the DFT code, 4 runs (20 atoms): 48 to 62 s each on 16 vCPUs (AMD EPYC, Intel Xeon).", "r²SCAN bands and permittivity of a strained layer in the DFT code, 2 runs (20 atoms): 70 to 179 s each on 16 vCPUs (AMD EPYC, Intel Xeon).", "r²SCAN, HSE06, dielectric-dependent hybrid and spin–orbit levels of a strained layer in the DFT code, 2 runs (20 atoms): 188 to 264 s each on 16 vCPUs (AMD EPYC, Intel Xeon).", "r²SCAN relaxation of the superlattice (120 atoms): 320 s on 16 vCPUs (AMD EPYC)."]}